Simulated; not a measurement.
{"formula": "CaNi3Si2", "space_group": "C2/m", "property": "relaxed structure and formation energy", "method": {"name": "r²SCAN", "program": "dft", "known_error": "On alloys and other crystals with few anions or none in our tests, it missed measured formation enthalpies by 0.05 eV per atom and volumes by 1.5% on average. Its competing phases and elements may have used any of our builds. Put on one zero, their energies agreed within 0.13 meV per atom in nine of ten, but about one magnetic run in fifty ended in another state."}, "notes": ["A learned potential took the relaxation's first steps, and DFT finished it. No distortion of lower symmetry was looked for, except any that an order of spins or orbitals brings, so the crystal may be unstable against one.", "The hull is built from a list of measured and predicted phases of these elements, in the same method. Most of those were relaxed by a learned potential and then loosely by DFT, which in a few left the potential's cell as it was.", "In our tests the cohesive energies of 22 transition metals missed by 0.4 eV per atom on average, and a compound carries its elements' errors in proportion.", "The states at the Fermi level are averaged over about 0.1 eV.", "A label such as Ni1 counts that element's sites, in the structure's order.", "The formation energy is relative to fcc Ca, ferromagnetic fcc Ni and diamond Si."], "structure": {"cell": {"a": 14.157, "b": 3.808, "c": 7.104, "beta": 113.92}, "sites": [["Ca", "4i", 0.157, 0, 0.0741], ["Ni", "4i", 0.0304, 0, 0.3566], ["Ni", "4i", 0.3194, 0, 0.5664], ["Ni", "4i", 0.4086, 0, 0.3385], ["Si", "4i", 0.1769, 0, 0.6397], ["Si", "4i", 0.482, 0, 0.8204]], "relaxed_in": "r²SCAN", "before_relaxation": {"source": "a calculated one from the Alexandria database", "space_group": "C2/m", "cell": {"a": 14.278, "b": 3.846, "c": 7.155, "beta": 114.19}, "sites": [["Ca", "4i", 0.157, 0, 0.0744], ["Ni", "4i", 0.0297, 0, 0.3554], ["Ni", "4i", 0.3192, 0, 0.5662], ["Ni", "4i", 0.4071, 0, 0.3342], ["Si", "4i", 0.1772, 0, 0.6409], ["Si", "4i", 0.4821, 0, 0.821]]}}, "values": {"formation_energy_eV_per_atom": -0.556, "energy_above_hull_meV_per_atom": 58, "cohesive_energy_eV_per_atom": 4.79, "band_gap_eV": 0.0, "states_at_fermi_level_per_eV_per_atom": 0.59, "unenhanced_sommerfeld_coefficient_mJ_per_K2_per_mol_of_atoms": 1.4, "density_g_per_cm3": 5.17, "volume_Å3_per_atom": 14.59, "magnetic_order": "none", "dimensions_of_bonding": 3, "is_polar": false, "nearest_neighbours_Å": {"Ni–Si": 2.23, "Ca–Si": 3.04}, "neighbours": {"Ca": "7 Si at 3.04 to 3.21 Å, 8 Ni at 3.09 to 3.32 Å and 4 Ca (2 at 3.73 and 2 at 3.81 Å)", "Ni1": "3 Si (1 at 2.23 and 2 at 2.25 Å), 7 Ni at 2.51 to 2.75 Å and 2 Ca at 3.13 and 3.19 Å [1 more Si at 2.95 Å]", "Ni2": "4 Si (2 at 2.28 and 2 at 2.42 Å), 5 Ni (1 at 2.42, 2 at 2.62 and 2 at 2.74 Å) and 3 Ca (2 at 3.09 and 1 at 3.32 Å)", "Ni3": "3 Si (1 at 2.26 and 2 at 2.29 Å), 6 Ni at 2.42 to 2.75 Å and 3 Ca (1 at 3.29 and 2 at 3.30 Å) [1 more Si at 3.15 Å]", "Si1": "6 Ni at 2.23 to 2.42 Å and 3 Ca (2 at 3.07 and 1 at 3.21 Å) [1 more Ni at 2.95 Å]", "Si2": "4 Ni (2 at 2.25, 1 at 2.26 and 1 at 2.28 Å), 1 Si at 2.39 Å and 4 Ca (2 at 3.04 and 2 at 3.06 Å)"}, "lowest_mixture_of_other_formulas": [{"formula": "CaNi5Si3", "space_group": "Cmcm", "share_of_atoms": 0.5, "formation_energy_eV_per_atom": -0.601, "structure_is_from": "Alexandria"}, {"formula": "CaNi2Si2", "space_group": "I4/mmm", "share_of_atoms": 0.278, "formation_energy_eV_per_atom": -0.653, "structure_is_from": "the Materials Project"}, {"formula": "CaNi2Si", "space_group": "P6_3/mmc", "share_of_atoms": 0.222, "formation_energy_eV_per_atom": -0.546, "structure_is_from": "the Materials Project"}], "energy_above_that_mixture_meV_per_atom": 47}, "notes_on_the_results": {"notes": ["The crystal lies 58 meV per atom above another structure of this formula, one from our own calculations in space group Imma. That structure has a formation energy of −0.614 eV per atom and 13.8 Å³ per atom, and is listed with 12 atoms in its primitive cell. On its own mesh of k-points, that structure's gap is zero in r²SCAN.", "No lower state came from starting with parallel or opposed spins."]}, "run_times": {"relaxation_and_ground_state": ["The learned potential PET-OMat, first guess at the structure, which DFT may not use (12 atoms): 11 s on 4 vCPUs (AMD EPYC).", "r²SCAN single point, 2 runs (12 atoms): 27 s (200 k-points, light settings) and 29 s (60 k-points, spin-polarised) on 4 vCPUs (Intel Xeon).", "r²SCAN single point, 10 runs (12 atoms): from 7 s to 28 s (both of those: 200 k-points, spin-polarised, light settings) on 16 vCPUs, summing to 2.5 min.", "r²SCAN relaxation, 2 runs (12 atoms, 6 steps): 10 s (240 k-points) and 29 s (525 k-points) on 16 vCPUs.", "r²SCAN single point with band energies (12 atoms, 288 k-points, bands at 372 k-points): 19 s on 16 vCPUs (Intel Xeon).", "Together these used 59 vCPU-minutes."]}}